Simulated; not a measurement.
{"series": "Core levels of the products of the adsorption of SiH4 on Ru(0001)", "what_changes": "how the surface is ended", "about": "These values are gathered from the members' own records, and the series may have further members that aren't given here. A pair of members is compared in the methods that have both. The methods disagree on it if two put it in opposite orders, each by more than any stated margin, and it's otherwise too close to tell if one is within that margin. Signs are counted likewise. A percentage is null where the mean size is within the margin. Agreement between methods doesn't show that they're right.", "quantities": [{"quantity": "Si 2p3/2 binding energy from the Fermi level, in eV", "methods_and_checks": ["Plane-wave PAW DFT in VASP 6.6.1, as the difference of total energies with and without a core hole, corrected on a surface for the hole's periodic images. Each functional takes the same structure, which r²SCAN+rVV10 in our DFT code relaxed, mostly from a learned potential's proposal. Each element's binding energies are tied to one measured line, so the functionals' agreement on their size shows little, and it's their changes between members that test them. The runs have a frozen core, and on our test molecules r²SCAN's 2p shifts of Al, Si, P and S were on average 6 to 7% larger than all-electron PySCF's, by up to 0.6 eV, and some metals' were off by as large a share or more. A small shift whose initial- and final-state parts nearly cancel can be off by a larger one. A member with unlike atoms of an element gives the sort that its note names. Unless the quantity names an element, that atom can be of another element from one member to the next, as the one that binds comes first. Outside metals each face has its own zero, its vacuum level, so a change of binding energy between faces includes that of their potentials, and spectra wouldn't show it as it stands. Members can differ in their site and coverage, and their own records have the known errors."], "members": [{"member": "bare Ru(0001)", "note": "2p3/2 of Si in SiH, bonded to H, and to 3 Ru of the surface; its sort is unchecked against measurements", "r²SCAN": 99.18, "RPBE": 99.24, "PBEsol": 99.32}, {"member": "Ru(0001), with a quarter layer of O in hcp hollows (2×2)", "note": "2p3/2 of Si in SiH2, bonded to 2 H, and to 3 Ru of the surface; its sort is unchecked against measurements", "r²SCAN": 99.46, "RPBE": 99.52, "PBEsol": 99.58}], "agreement": {"margin": 0.1, "all methods": {"on_each_member's_sign": {"agree": 2, "disagree": 0}, "on_each_pair's_order": {"agree": 1, "disagree": 0}}, "RPBE against r²SCAN": {"on_each_member's_sign": {"agree": 2, "disagree": 0}, "on_each_pair's_order": {"agree": 1, "disagree": 0}, "mean_difference": 0.06, "mean_absolute_difference_as_percent_of_the_mean_size": 0.1, "mean_absolute_difference_in_changes_between_members_as_percent_of_their_mean_size": 0.0}, "PBEsol against r²SCAN": {"on_each_member's_sign": {"agree": 2, "disagree": 0}, "on_each_pair's_order": {"agree": 1, "disagree": 0}, "mean_difference": 0.13, "mean_absolute_difference_as_percent_of_the_mean_size": 0.1, "mean_absolute_difference_in_changes_between_members_as_percent_of_their_mean_size": 7.1}}}, {"quantity": "shift from free SiH4's Si bonded to 4 H, in eV", "methods_and_checks": ["Plane-wave PAW DFT in VASP 6.6.1, as the difference of total energies with and without a core hole, corrected on a surface for the hole's periodic images. Each functional takes the same structure, which r²SCAN+rVV10 in our DFT code relaxed, mostly from a learned potential's proposal. Each element's binding energies are tied to one measured line, so the functionals' agreement on their size shows little, and it's their changes between members that test them. The runs have a frozen core, and on our test molecules r²SCAN's 2p shifts of Al, Si, P and S were on average 6 to 7% larger than all-electron PySCF's, by up to 0.6 eV, and some metals' were off by as large a share or more. A small shift whose initial- and final-state parts nearly cancel can be off by a larger one. A member with unlike atoms of an element gives the sort that its note names. Unless the quantity names an element, that atom can be of another element from one member to the next, as the one that binds comes first. Outside metals each face has its own zero, its vacuum level, so a change of binding energy between faces includes that of their potentials, and spectra wouldn't show it as it stands. Members can differ in their site and coverage, and their own records have the known errors."], "members": [{"member": "bare Ru(0001)", "note": "2p3/2 of Si in SiH, bonded to H, and to 3 Ru of the surface; counted from free SiH4's Si bonded to 4 H; its sort is unchecked against measurements", "r²SCAN": -2.88, "RPBE": -2.99, "PBEsol": -2.61}, {"member": "Ru(0001), with a quarter layer of O in hcp hollows (2×2)", "note": "2p3/2 of Si in SiH2, bonded to 2 H, and to 3 Ru of the surface; counted from free SiH4's Si bonded to 4 H; its sort is unchecked against measurements", "r²SCAN": -2.43, "RPBE": -2.56, "PBEsol": -2.22}], "agreement": {"margin": 0.1, "all methods": {"on_each_member's_sign": {"agree": 2, "disagree": 0}, "on_each_pair's_order": {"agree": 1, "disagree": 0}}, "RPBE against r²SCAN": {"on_each_member's_sign": {"agree": 2, "disagree": 0}, "on_each_pair's_order": {"agree": 1, "disagree": 0}, "mean_difference": -0.12, "mean_absolute_difference_as_percent_of_the_mean_size": 4.5, "mean_absolute_difference_in_changes_between_members_as_percent_of_their_mean_size": 4.4}, "PBEsol against r²SCAN": {"on_each_member's_sign": {"agree": 2, "disagree": 0}, "on_each_pair's_order": {"agree": 1, "disagree": 0}, "mean_difference": 0.24, "mean_absolute_difference_as_percent_of_the_mean_size": 9.0, "mean_absolute_difference_in_changes_between_members_as_percent_of_their_mean_size": 13.3}}}, {"quantity": "shift from the substrate's own line, of a surface atom that the species has changed, in eV", "methods_and_checks": ["Plane-wave PAW DFT in VASP 6.6.1, as the difference of total energies with and without a core hole, corrected on a surface for the hole's periodic images. Each functional takes the same structure, which r²SCAN+rVV10 in our DFT code relaxed, mostly from a learned potential's proposal. Each element's binding energies are tied to one measured line, so the functionals' agreement on their size shows little, and it's their changes between members that test them. The runs have a frozen core, and on our test molecules r²SCAN's 2p shifts of Al, Si, P and S were on average 6 to 7% larger than all-electron PySCF's, by up to 0.6 eV, and some metals' were off by as large a share or more. A small shift whose initial- and final-state parts nearly cancel can be off by a larger one. A member with unlike atoms of an element gives the sort that its note names. Unless the quantity names an element, that atom can be of another element from one member to the next, as the one that binds comes first. Outside metals each face has its own zero, its vacuum level, so a change of binding energy between faces includes that of their potentials, and spectra wouldn't show it as it stands. Members can differ in their site and coverage, and their own records have the known errors."], "members": [{"member": "bare Ru(0001)", "note": "3d5/2 of surface Ru bonded to H and 9 Ru, and to Si of the species; its sort is unchecked against measurements", "r²SCAN": -0.36, "RPBE": -0.35, "PBEsol": -0.36}, {"member": "Ru(0001), with a quarter layer of O in hcp hollows (2×2)", "note": "3d5/2 of surface Ru bonded to H, O and 9 Ru, and to Si of the species; its sort is unchecked against measurements", "r²SCAN": 0.01, "RPBE": 0.0, "PBEsol": -0.02}], "agreement": {"margin": 0.1, "all methods": {"on_each_member's_sign": {"agree": 1, "disagree": 0, "too_close_to_tell": 1}, "on_each_pair's_order": {"agree": 1, "disagree": 0}}, "RPBE against r²SCAN": {"on_each_member's_sign": {"agree": 1, "disagree": 0, "too_close_to_tell": 1}, "on_each_pair's_order": {"agree": 1, "disagree": 0}, "mean_difference": 0.0, "mean_absolute_difference_as_percent_of_the_mean_size": 5.4, "mean_absolute_difference_in_changes_between_members_as_percent_of_their_mean_size": 5.4}, "PBEsol against r²SCAN": {"on_each_member's_sign": {"agree": 1, "disagree": 0, "too_close_to_tell": 1}, "on_each_pair's_order": {"agree": 1, "disagree": 0}, "mean_difference": -0.015, "mean_absolute_difference_as_percent_of_the_mean_size": 8.1, "mean_absolute_difference_in_changes_between_members_as_percent_of_their_mean_size": 8.1}}}]}